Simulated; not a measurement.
{"formula": "CaLaFe2Ge4", "space_group": "P1", "property": "orbital make-up of the electronic states", "method": {"name": "r²SCAN, with Löwdin's projections of the states", "program": "our DFT code", "known_error": "In our tests on 61 crystals, our DFT code and VASP agreed within 0.05 eV on a centre and 1 point on a share nine times in ten, but another choice of orbitals often changes a share by 10 to 60% of itself, and typically moves a centre by 0.1 eV, or by 0.3 for an early metal's d and 0.7 for a metal's p."}, "notes": ["Our DFT code projects the states on free atoms' orbitals, made orthogonal by Löwdin's method, and our own script averages over energy, so counts and shares are approximate.", "A shell's centre is the mean energy of the middle 80% of its filled states, over all its element's atoms, and its marks are the means around their 10% and 90% points. Its count includes its share of the bonds, so a formally empty shell has one too.", "Energies are from the Fermi level, and states are counted down to −12 eV, or −17 for La 5d, Ge 4s and Ge 4p. A shell may have gaps between its marks, so its centre is a mean and needn't be a level. Weight in a distant band can pull a mark far out, and the centre too.", "Densities of states are of both spins, and are converged to about 5%, except beside narrow peaks and in dips. Those at the Fermi level are averaged over about 0.1 eV, so beside a steep edge they take in its tail.", "The rest of the states lies in shells that aren't named, such as most elements' outer s, or in no orbital, as between the atoms. Most metals' empty p shells aren't projected on, so their neighbours' counts and shares take in part of that weight.", "The empty d shell of Ca is projected on for the shares, and not for the counts.", "The d shells of Ca and La are wide enough to take in part of the neighbours' states, so their weight in the filled states and at the Fermi level can be too high.", "The f shell of La is empty in the free atom, so its count is mixed in from other states, and its weight in the filled states and at the Fermi level depends much on the projection.", "The remaining notes are on the crystal's structure and ground state.", "r²SCAN puts the magnetic metals Cr, Fe and Co too low in energy beside many of their compounds, so one that has been made can seem unstable, most of all where that element is among its competing phases.", "r²SCAN can give a metal moments that are too large, or that the real one lacks, and can choose the wrong order."], "caution": "The crystal's structure or ground state is in some doubt; see the notes after the results.", "structure": {"cell": {"a": 4.284, "b": 4.479, "c": 8.519, "alpha": 75.9, "beta": 89.76, "gamma": 89.16}, "sites": [["Ca", "1a", 0, 0, 0], ["La", "1a", 0.4983, 0.7873, 0.4117], ["Fe", "1a", 0.0309, 0.2671, 0.5864], ["Fe", "1a", 0.4735, 0.5371, 0.8281], ["Ge", "1a", 0.0061, 0.3508, 0.2974], ["Ge", "1a", 0.4927, 0.4349, 0.1153], ["Ge", "1a", 0.5245, 0.1064, 0.7074], ["Ge", "1a", 0.9779, 0.693, 0.7079]], "relaxed_in": "r²SCAN", "starting_structure": "a calculated one from the Open Quantum Materials Database"}, "values": {"filled_shells": {"La 5d": {"electrons_per_atom": 2.3, "centre_eV": -2.64, "lower_mark_eV": -8.5, "upper_mark_eV": -0.5}, "La 4f": {"electrons_per_atom": 0.2, "centre_eV": -1.65, "lower_mark_eV": -5.5, "upper_mark_eV": -0.2}, "Fe 3d": {"electrons_per_atom": 6.8, "centre_eV": -2.53, "lower_mark_eV": -4.2, "upper_mark_eV": -0.6}, "Ge 4s": {"electrons_per_atom": 1.5, "centre_eV": -8.84, "lower_mark_eV": -10.8, "upper_mark_eV": -4.5}, "Ge 4p": {"electrons_per_atom": 3.1, "centre_eV": -3.0, "lower_mark_eV": -6.6, "upper_mark_eV": -1.0}}, "states_at_the_fermi_level_per_eV_per_atom": 0.44, "mean_states_per_eV_per_atom_in_ranges_from_the_fermi_level": {"−1.5 to 0 eV": 0.62, "−0.3 to 0 eV": 0.45, "0 to 0.3 eV": 0.51, "0 to 1.5 eV": 0.59}, "shares_at_the_fermi_level_percent": {"Fe 3d": 47, "Ge 4p": 23, "La 5d": 12, "Ca 3d": 7, "Ge 4s": 3, "La 4f": 2, "the rest": 6}, "states_at_the_fermi_level_per_eV_per_atom_of_its_element": {"Ca 3d": 0.24, "La 5d": 0.41, "La 4f": 0.084, "Fe 3d": 0.83, "Ge 4s": 0.03, "Ge 4p": 0.21}}, "ground_state": {"method": "r²SCAN", "program": "our DFT code", "energy_above_hull_meV_per_atom": 84, "magnetic_order": "antiferromagnetic"}, "notes_on_the_results": {"notes": ["Within 1.5 eV of the Fermi level the density of states, per eV and atom and averaged over about 0.1 eV, is highest (0.81) at −1.00 eV. Within 1.5 eV of the Fermi level it is lowest (0.43) at −0.05 eV.", "The remaining notes are on the crystal's structure and ground state.", "The crystal's relaxation began in space group Amm2 with 8 atoms in the primitive cell, and didn't keep that symmetry.", "Against the structure on which the magnetic orders were first compared, the lowest one's relaxation strains the crystal by up to 2.5% and shifts atoms by up to 0.30 Å."]}, "run_times": {"this_property": ["Our DFT code, r²SCAN single point with density of states, 2 runs (16 atoms, 180 k-points, 968-point k-mesh for the density of states, spin-polarised): 13 to 18 min each on 16 vCPUs (Intel Xeon).", "Of these, the runs added for the analysis of the shells (methods run: r²SCAN) used 4.7 vCPU-hours.", "Of these, the runs added for the analysis of the Fermi level (methods run: r²SCAN) used 3.4 vCPU-hours.", "A calculation may also rest on runs that weren't added for it."]}}